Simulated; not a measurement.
{"formula": "K2Na(NH2)3", "space_group": "P4_2/m", "property": "surface energy and band edges", "of": {"face": "(1 0 1)", "terminations": ["H, with H (out of NH) at 0.11 Å, NH at 0.67 Å, N (out of NH) at 0.94 Å and H at 1.23 Å beneath it as cut", "H, with H (out of NH) at 0.11 Å, K at 0.53 Å, NH at 0.67 Å, N (out of NH) at 0.94 Å and H at 1.22 Å beneath it as cut"]}, "method": {"name": "r²SCAN on a slab", "program": "dft"}, "notes": ["The cut isn't flat, but goes round some atoms.", "The slab's two sides differ, so its energy and stress are their means, and any pair of numbers is in the order of the terminations.", "The slab is bare and stoichiometric. A learned potential (PET-OMat) chose its cut.", "The remaining notes are on the crystal's structure and ground state.", "The gap in r²SCAN is typically 20 to 30% too narrow, by our tests."], "caution": "Some of these results are doubtful; see the notes after them.", "structure": {"cell": {"a": 6.995, "c": 12.298}, "sites": [["K", "2a", 0, 0, 0], ["K", "2f", 0.5, 0.5, 0.25], ["K", "4i", 0, 0.5, 0.152], ["Na", "4j", 0.3647, 0.3287, 0], ["N", "4j", 0.2749, 0.6599, 0], ["N", "8k", 0.1894, 0.7324, 0.3356], ["H", "8k", 0.0611, 0.668, 0.3521], ["H", "8k", 0.1512, 0.8344, 0.2802], ["H", "8k", 0.2501, 0.2927, 0.4351]], "relaxed_in": "r²SCAN", "starting_structure": "a measured one from the Crystallography Open Database", "slab": {"atoms": 144, "thickness_A": 18.2, "surface_cell": {"a": 7.0, "b": 14.15, "gamma": 90.0}}}, "values": {"mean_surface_energy_J_per_m2": null, "ionisation_energy_eV": null, "electron_affinity_eV": null}, "ground_state": {"method": "r²SCAN", "program": "dft", "energy_above_hull_meV_per_atom": 0, "magnetic_order": "none"}, "notes_on_the_results": {"notes": ["As cut, the slab has an electric field inside, from a polar cut or from charge that passes between its sides, and it wasn't relaxed. Another termination of this face needn't have one. Such a field tilts a slab's levels, and makes its energy depend on its thickness. So its figures are unreliable, and none is given as a value.", "The cut breaks 5.1 K–N (2.91 to 3.06 Å) and 2.0 Na–N (2.52 Å) bonds per nm², besides 6.1 K–N (3.08 to 3.63 Å) contacts, for the two new faces together."], "on_the_method": {"known_error": "None applies, since it gives no value."}}, "run_times": {"this_property": ["The learned potential PET-OMat, first guess at the structure, which DFT may not use (48 atoms): 16 s on 4 vCPUs (Intel Xeon).", "The learned potential PET-OMat, screening and relaxations of candidate slabs, 5 runs: from 5.3 min (at most 128 atoms, 1 face) to 30 min (at most 200 atoms, 10 faces) on 16 vCPUs (AMD EPYC), summing to 58 min.", "r²SCAN relaxation in a fixed cell, 10 runs (cell with vacuum): from 41 s (96 atoms, 6 k-points, 7 steps) to 2.7 min (240 atoms, 4 k-points, 6 steps) on 16 vCPUs (AMD EPYC), summing to 14 min.", "r²SCAN single point, 26 runs: from 11 s (96 atoms, 2 k-points, cell with vacuum) to 4.1 min (144 atoms, 32 k-points, cell with vacuum) on 16 vCPUs (AMD EPYC), summing to 21 min.", "r²SCAN single point, 3 runs (48 atoms): from 15 s (18 k-points) to 22 s (24 k-points) on 4 vCPUs (AMD EPYC), summing to 55 s.", "r²SCAN single point with band energies, 5 runs (6 k-points, cell with vacuum): from 65 s (144 atoms, bands at 17 k-points) to 3.8 min (240 atoms, bands at 14 k-points) on 16 vCPUs (AMD EPYC), summing to 10 min.", "r²SCAN single point with band energies, 2 runs (48 atoms, 18 k-points, bands at 1 k-point): 15 s each on 4 vCPUs (AMD EPYC).", "HSE06 single point with band energies (48 atoms, 18 k-points, bands at 1 k-point): 23 s on 16 vCPUs (AMD EPYC).", "HSE06 single point, 5 runs (2 k-points, cell with vacuum): from 36 s (96 atoms) to 2.2 min (144 atoms) on 16 vCPUs (AMD EPYC), summing to 5.0 min.", "Together these used 29 vCPU-hours.", "These runs were for 7 cuts of its faces together."]}}